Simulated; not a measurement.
{"formula": "SrGeO3", "space_group": "P2_1/c", "property": "surface energy and band edges", "of": {"face": "(0 0 1)", "termination": "SrO, with O at 0.17 Å beneath it as cut"}, "method": {"name": "r²SCAN on a slab, with HSE06 for the band edges that are marked so", "program": "dft", "known_error": "In our tests on ten faces, ionisation energies were on average 0.4 eV off in HSE06 and 0.8 in r²SCAN, and up to 1.1 and 1.7 too low (MgO), and seven faces' affinities 0.3 and 0.4 eV off on average, and up to 0.9 and 1.2; the surface energy is untested."}, "notes": ["The cut breaks 11.5 Sr–O (2.48 to 2.61 Å) bonds per nm², for the two new faces together.", "The slab is bare and stoichiometric. A learned potential (PET-OMat) chose its cut and starting positions, from which r²SCAN relaxed it, with its middle held. A reconstruction may have been missed.", "The remaining notes are on the crystal's structure and ground state.", "The gap in r²SCAN is typically 20 to 30% too narrow, by our tests."], "caution": "The crystal's structure or ground state is in some doubt; see the notes after the results.", "values": {"surface_energy_J_per_m2": 0.64, "ionisation_energy_eV": 5.63, "electron_affinity_eV": 1.53, "ionisation_energy_hse06_eV": 6.44, "electron_affinity_hse06_eV": 1.23, "gap_at_face_eV": 4.1, "tensile_surface_stress_averaged_over_directions_N_per_m": 0.3, "outer_atoms_move_out_from_slab_middle_A": {"O": -0.07, "Sr": -0.38}}, "structure": {"cell": {"a": 6.873, "b": 5.049, "c": 10.247, "beta": 117.75}, "sites": [["Sr", "4e", 0.2163, 0.2378, 0.137], ["Ge", "4e", 0.4096, 0.7502, 0.498], ["O", "4e", 0.1763, 0.7419, 0.0245], ["O", "4e", 0.3402, 0.0646, 0.8846], ["O", "4e", 0.4525, 0.5509, 0.8683]], "relaxed_in": "r²SCAN", "starting_structure": "a calculated one from the Alexandria database", "slab": {"atoms": 60, "thickness_A": 27.2, "surface_cell": {"a": 5.05, "b": 6.87, "gamma": 90.0}}}, "ground_state": {"method": "r²SCAN", "program": "dft", "energy_above_hull_meV_per_atom": 79, "magnetic_order": "none"}, "notes_on_the_results": {"notes": ["The remaining notes are on the crystal's structure and ground state.", "The crystal lies 79 meV per atom above another structure of this formula, a measured one (COD 1530475) in space group P-1."]}, "run_times": {"this_property": ["The learned potential PET-OMat, first guess at the structure, which DFT may not use (20 atoms): 8 s on 4 vCPUs (AMD EPYC).", "The learned potential PET-OMat, screening and relaxations of candidate slabs, 3 runs (at most 128 atoms): from 78 s (1 face) to 13 min (16 faces) on 16 vCPUs (AMD EPYC), summing to 16 min.", "r²SCAN relaxation in a fixed cell, 6 runs (cell with vacuum): from 22 s (40 atoms, 8 k-points, 4 steps) to 94 s (120 atoms, 6 k-points, 6 steps) on 16 vCPUs (Intel Xeon), summing to 4.8 min.", "r²SCAN single point, 6 runs (cell with vacuum): from 23 s (80 atoms, 2 k-points) to 1.7 min (120 atoms, 6 k-points) on 16 vCPUs (Intel Xeon), summing to 3.9 min.", "r²SCAN single point, 6 runs: from 10 s (20 atoms, 36 k-points) to 29 s (40 atoms, 8 k-points, cell with vacuum) on 4 vCPUs (Intel Xeon), summing to 1.8 min.", "r²SCAN single point with band energies, 3 runs (cell with vacuum): from 75 s (60 atoms, 8 k-points, bands at 18 k-points) to 3.9 min (120 atoms, 6 k-points, bands at 17 k-points) on 16 vCPUs (Intel Xeon), summing to 6.5 min.", "r²SCAN single point with band energies, 2 runs (20 atoms, bands at 1 k-point): 6 s (18 k-points) and 7 s (24 k-points) on 4 vCPUs (Intel Xeon).", "HSE06 single point with band energies (20 atoms, 18 k-points, bands at 1 k-point): 15 s on 16 vCPUs (Intel Xeon).", "HSE06 single point, 3 runs (cell with vacuum): from 71 s (40 atoms, 6 k-points) to 2.2 min (80 atoms, 2 k-points) on 16 vCPUs (Intel Xeon), summing to 4.6 min.", "Together these used 9.8 vCPU-hours.", "These runs were for 3 cuts of its faces together."]}}